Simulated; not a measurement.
{"formula": "Sc5Pt3", "space_group": "P6_3/mcm", "property": "orbital make-up of the electronic states", "method": {"name": "r²SCAN, with Löwdin's projections of the states", "program": "our DFT code", "known_error": "In our tests on 61 crystals, our DFT code and VASP agreed within 0.05 eV on a centre and 1 point on a share nine times in ten, but another choice of orbitals often changes a share by 10 to 60% of itself, and typically moves a centre by 0.1 eV, or by 0.3 for an early metal's d and 0.7 for a metal's p."}, "notes": ["Our DFT code projects the states on free atoms' orbitals, made orthogonal by Löwdin's method, and our own script averages over energy, so counts and shares are approximate.", "A shell's centre is the mean energy of the middle 80% of its filled states, over all its element's atoms, and its marks are the means around their 10% and 90% points. Its count includes its share of the bonds, so a formally empty shell has one too.", "Energies are from the Fermi level, and states are counted down to −12 eV, or −17 for Sc 3d. A shell may have gaps between its marks, so its centre is a mean and needn't be a level. Weight in a distant band can pull a mark far out, and the centre too.", "Densities of states are of both spins, and are converged to about 5%, except beside narrow peaks and in dips. Those at the Fermi level are averaged over about 0.1 eV, so beside a steep edge they take in its tail.", "The rest of the states lies in shells that aren't named, such as most elements' outer s, or in no orbital, as between the atoms. Most metals' empty p shells aren't projected on, so their neighbours' counts and shares take in part of that weight.", "The d shell of Sc is wide enough to take in part of the neighbours' states, so its weight in the filled states and at the Fermi level can be too high.", "These states are calculated without spin–orbit coupling, which would split Pt 5d."], "structure": {"cell": {"a": 8.009, "c": 5.588}, "sites": [["Sc", "4d", "1/3", "2/3", 0], ["Sc", "6g", 0.2431, 0, 0.25], ["Pt", "6g", 0.6034, 0, 0.25]], "relaxed_in": "r²SCAN", "starting_structure": "a calculated one, made by putting other elements into a structure from the Materials Project or the Crystallography Open Database and relaxing it with the learned potential PET-OMat"}, "values": {"filled_shells": {"Sc 3d": {"electrons_per_atom": 1.8, "centre_eV": -2.14, "lower_mark_eV": -4.7, "upper_mark_eV": -0.2}, "Pt 5d": {"electrons_per_atom": 9.0, "centre_eV": -3.9, "lower_mark_eV": -4.7, "upper_mark_eV": -2.8}}, "states_at_the_fermi_level_per_eV_per_atom": 0.91, "mean_states_per_eV_per_atom_in_ranges_from_the_fermi_level": {"−1.5 to 0 eV": 0.6, "−0.3 to 0 eV": 0.75, "0 to 0.3 eV": 1.23, "0 to 1.5 eV": 1.15}, "shares_at_the_fermi_level_percent": {"Sc 3d": 70, "Pt 5d": 5, "the rest": 25}, "states_at_the_fermi_level_per_eV_per_atom_of_its_element": {"Sc 3d": 1.02, "Pt 5d": 0.12}}, "ground_state": {"method": "r²SCAN", "program": "our DFT code", "energy_above_hull_meV_per_atom": 29, "magnetic_order": "none"}, "notes_on_the_results": {"notes": ["Within 1.5 eV of the Fermi level the density of states, per eV and atom and averaged over about 0.1 eV, is highest (1.73) at +1.40 eV. Within 1.5 eV of the Fermi level it is lowest (0.25) at −1.00 eV."]}, "run_times": {"this_property": ["Our DFT code, r²SCAN single point with density of states (16 atoms, 175 k-points, 1,200-point k-mesh for the density of states): 39 s on 16 vCPUs (Intel Xeon)."]}}